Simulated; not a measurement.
{"material": "amorphous In₆₄Ga₂₁Sn₁₅ oxide", "family": "amorphous oxide semiconductors", "design": {"base": "In", "second": "Ga", "second_percent": 21, "third": "Sn", "third_percent": 15, "fourth": null, "fourth_percent": 0}, "nominal_atomic_percent": {"Ga": 8.16, "In": 24.85, "O": 61.17, "Sn": 5.83}, "method": "One cell of this glass, which learned potentials quenched from the melt and DFT then relaxed. One cell's values scatter about the glass's. Springs kept the hot anions from pairing. So fast a quench leaves more disorder than a real glass has, and the composition may really crystallise or unmix. VASP then calculated the cells in r²SCAN+rVV10 at one k-point, without spin. A cell counts as relaxed if no force is over 0.15 eV/Å. A learned potential proposes how the ions follow a strain or a field, and directions in which it slides are pinned. That can leave one cell's modulus a fifth too high. The moduli are Voigt's averages, an upper bound. Neighbours are counted within 1.32 times the cation's usual distance to its three nearest anions, and their means are over the cations. The mean bond length averages each kind of bond's median. The formation energy is from the elements' crystals and molecules, whose runs had their own cutoff and k-meshes, with no correction. The electrons' responses are plain r²SCAN's. The spectrum is of independent electrons on a finer mesh, with the empty bands raised by HSE06's shift. Tauc's line is fitted where α is 30,000 to 200,000 per cm, and no gap is given where it ends well below the cells' lowest transitions. The index is at 633 nm, from ε∞ in a finite field, with that spectrum's dispersion.", "check_against_measurements": {"summary": "Against measurements on dense films and bulk glasses of oxides and oxynitrides, this method's mean error, and its root-mean-square error in a change, were: density 1% low and 5% (45 cases); Young's modulus 18% low and 21% (29 cases); index 1% high and 3% (34 cases); dielectric constant κ 3% low and 37% (76 cases); Tauc gap 13% low and 23% (31 cases, and 1 with no value). Over amorphous materials of all sorts, they were 1% high and 2% for 50 bond lengths, and 1% high and 13% for 53 coordination numbers. No formation energy or thermal conductivity was compared.", "properties": {"density": {"bar": "met", "least_change_taken_as_resolved": "12%"}, "Young's modulus": {"bar": "missed, with an error in a change of 21% (23% among films), against a bar of 11% and 64% for predicting no change", "least_change_taken_as_resolved": "26%"}, "refractive index": {"bar": "missed, with an error in a change of 4.1% among films, against a bar of 3.5% and 19% for predicting no change", "least_change_taken_as_resolved": "7%"}, "dielectric constant κ": {"bar": "missed, with an error in a change of 37% (45% among films), against a bar of 15% and 90% for predicting no change", "least_change_taken_as_resolved": "57%"}, "mean bond length": {"bar": "missed, with an error in a change of 2.7% among films, against a bar of 2% and 22% for predicting no change", "least_change_taken_as_resolved": "4%"}, "mean coordination number": {"bar": "missed, with an error in a change of 13% (15% among films), against a bar of 10% and 69% for predicting no change", "least_change_taken_as_resolved": "17%"}}}, "atoms_in_the_cell": {"Ga": 8, "In": 24, "O": 60, "Sn": 6}, "density_g_per_cm3": 6.529, "youngs_modulus_gpa": 115.408, "mean_coordination": 5.316, "mean_bond_length_angstrom": 2.093, "formation_energy_ev_per_atom": -1.814, "bulk_modulus_gpa": 103.185, "shear_modulus_gpa": 43.929, "failures": [], "structure_from_the_learned_potential": {"cubic_cell_side_angstrom": 10.85, "positions_angstrom": {"Ga": [[3.523, 9.693, 5.389], [4.409, 0.566, 0.434], [10.074, 6.372, 1.488], [9.042, 2.189, 5.737], [10.345, 8.884, 10.273], [2.833, 6.6, 4.508], [9.172, 0.02, 3.001], [2.842, 3.412, 0.571]], "In": [[7.606, 10.707, 0.302], [2.817, 0.824, 8.187], [0.575, 0.451, 5.392], [5.866, 4.916, 5.28], [2.855, 2.883, 5.727], [7.518, 7.794, 1.832], [8.054, 4.688, 7.437], [2.311, 6.289, 1.13], [2.701, 0.787, 2.891], [8.621, 3.627, 0.355], [5.658, 10.067, 8.552], [8.904, 9.947, 7.556], [6.569, 9.75, 4.912], [5.055, 7.337, 7.098], [5.596, 5.108, 1.607], [10.433, 6.142, 9.17], [0.682, 3.714, 3.145], [10.744, 2.338, 8.474], [0.626, 4.96, 6.33], [6.602, 6.272, 9.542], [3.112, 5.3, 8.769], [8.614, 4.641, 3.817], [9.026, 7.664, 4.934], [6.352, 2.097, 2.848]], "O": [[1.193, 6.369, 7.871], [2.865, 7.426, 2.877], [3.691, 7.745, 0.359], [10.491, 9.538, 6.026], [7.895, 5.734, 5.441], [6.219, 9.328, 1.121], [8.927, 10.109, 9.76], [7.242, 5.982, 0.642], [3.569, 7.297, 8.58], [4.994, 9.312, 6.52], [9.584, 1.177, 7.189], [6.551, 3.187, 0.889], [3.931, 2.25, 10.549], [2.379, 4.058, 7.335], [4.878, 2.253, 8.09], [7.78, 8.7, 6.209], [6.226, 8.148, 8.781], [0.957, 10.006, 10.522], [6.582, 4.16, 3.375], [1.022, 7.433, 10.465], [4.968, 4.868, 9.982], [7.921, 0.933, 2.003], [9.929, 5.212, 0.074], [3.848, 10.376, 9.603], [10.735, 6.838, 5.652], [2.026, 4.743, 10.447], [8.445, 6.326, 8.584], [1.668, 2.156, 4.16], [10.166, 4.23, 7.872], [9.519, 3.55, 2.331], [4.741, 9.542, 3.893], [1.492, 1.685, 9.608], [1.993, 4.9, 4.674], [2.109, 10.351, 4.382], [1.364, 1.669, 6.878], [0.701, 5.671, 2.31], [3.304, 10.225, 1.391], [3.86, 0.736, 6.223], [6.608, 0.969, 4.645], [1.634, 2.292, 1.508], [9.786, 2.004, 10.44], [5.939, 5.438, 7.43], [10.74, 0.092, 2.072], [10.116, 3.673, 5.085], [6.935, 0.271, 7.35], [5.679, 7.047, 2.587], [7.467, 3.042, 6.183], [6.029, 0.782, 10.229], [8.257, 9.257, 3.484], [7.555, 3.59, 9.272], [3.594, 4.595, 1.812], [2.511, 8.04, 5.705], [9.598, 0.972, 4.496], [4.552, 1.46, 2.171], [1.993, 9.568, 7.957], [4.523, 6.428, 5.248], [9.455, 8.028, 0.824], [8.926, 6.567, 2.996], [10.263, 8.37, 8.439], [4.838, 3.108, 5.246]], "Sn": [[5.799, 1.695, 6.379], [2.562, 8.698, 9.771], [0.464, 0.98, 0.392], [5.73, 2.937, 9.793], [4.403, 8.577, 2.114], [0.875, 8.18, 6.921]]}}, "structure_relaxed_by_dft": {"cubic_cell_side_angstrom": 10.824, "positions_angstrom": {"Ga": [[3.504, 9.674, 5.381], [4.409, 0.555, 0.438], [10.049, 6.355, 1.486], [9.015, 2.186, 5.732], [10.322, 8.86, 10.244], [2.82, 6.581, 4.492], [9.148, 0.017, 2.994], [2.824, 3.402, 0.56]], "In": [[7.61, 10.702, 0.303], [2.822, 0.859, 8.176], [0.568, 0.448, 5.384], [5.863, 4.909, 5.267], [2.846, 2.882, 5.699], [7.496, 7.783, 1.837], [8.036, 4.683, 7.427], [2.301, 6.281, 1.122], [2.7, 0.77, 2.896], [8.595, 3.596, 0.362], [5.65, 10.064, 8.533], [8.87, 9.917, 7.535], [6.549, 9.722, 4.89], [5.062, 7.337, 7.074], [5.572, 5.098, 1.605], [10.428, 6.103, 9.159], [0.678, 3.69, 3.129], [10.714, 2.324, 8.459], [0.627, 4.94, 6.319], [6.588, 6.283, 9.533], [3.129, 5.29, 8.739], [8.597, 4.631, 3.813], [9.022, 7.657, 4.922], [6.329, 2.105, 2.851]], "O": [[1.205, 6.351, 7.85], [2.848, 7.419, 2.861], [3.692, 7.727, 0.345], [10.439, 9.495, 5.98], [7.888, 5.727, 5.445], [6.195, 9.333, 1.136], [8.899, 10.076, 9.722], [7.228, 5.977, 0.653], [3.566, 7.294, 8.546], [4.984, 9.312, 6.511], [9.552, 1.158, 7.184], [6.526, 3.18, 0.889], [3.924, 2.239, 10.518], [2.383, 4.032, 7.327], [4.858, 2.232, 8.067], [7.744, 8.661, 6.196], [6.221, 8.15, 8.769], [0.97, 9.985, 10.478], [6.57, 4.166, 3.366], [1.01, 7.412, 10.443], [4.961, 4.857, 9.972], [7.9, 0.949, 2.004], [9.904, 5.175, 0.082], [3.839, 10.359, 9.578], [10.727, 6.81, 5.622], [2.014, 4.744, 10.407], [8.438, 6.305, 8.594], [1.651, 2.134, 4.152], [10.141, 4.216, 7.862], [9.495, 3.518, 2.334], [4.721, 9.525, 3.877], [1.501, 1.708, 9.604], [1.998, 4.873, 4.662], [2.074, 10.296, 4.364], [1.347, 1.668, 6.871], [0.706, 5.646, 2.314], [3.273, 10.195, 1.383], [3.84, 0.748, 6.179], [6.6, 0.965, 4.625], [1.621, 2.285, 1.513], [9.749, 1.97, 10.419], [5.916, 5.422, 7.427], [10.715, 0.051, 2.053], [10.094, 3.664, 5.083], [6.929, 0.284, 7.32], [5.661, 7.034, 2.591], [7.432, 3.043, 6.166], [6.029, 0.786, 10.201], [8.232, 9.227, 3.472], [7.549, 3.548, 9.237], [3.571, 4.583, 1.819], [2.511, 8.014, 5.698], [9.572, 0.976, 4.482], [4.536, 1.452, 2.176], [1.994, 9.559, 7.916], [4.52, 6.418, 5.234], [9.421, 8.015, 0.823], [8.904, 6.552, 2.997], [10.24, 8.351, 8.403], [4.826, 3.109, 5.217]], "Sn": [[5.779, 1.694, 6.348], [2.562, 8.685, 9.734], [0.474, 0.971, 0.392], [5.721, 2.927, 9.768], [4.39, 8.562, 2.101], [0.871, 8.159, 6.897]]}}, "run_times": ["melt and quench on the learned potential PET-MAD-S 1.6 (with VASP's single points, to correct its pressure), 6 runs (98 to 103 atoms): 2,920 to 5,493 s each on 16 vCPUs (AMD EPYC, Intel Xeon).", "r²SCAN+rVV10 relaxation in VASP, 6 runs (98 to 103 atoms): 1,414 to 8,365 s each on 16 vCPUs (AMD EPYC, Intel Xeon).", "r²SCAN response to a field in VASP, 4 runs (98 to 103 atoms): 2,126 to 3,571 s each on 16 vCPUs (AMD EPYC, Intel Xeon).", "r²SCAN+rVV10 force constants in VASP, 4 runs (98 to 103 atoms): 1,338 to 1,697 s each on 16 vCPUs (AMD EPYC).", "r²SCAN+rVV10 elastic constants in VASP, 6 runs (98 to 103 atoms): 2,310 to 3,292 s each on 16 vCPUs (AMD EPYC, Intel Xeon).", "HSE06 levels in VASP, 4 runs (98 to 103 atoms): 238 to 416 s each on 16 vCPUs (AMD EPYC, Intel Xeon).", "r²SCAN optical spectrum in VASP, 4 runs (98 to 103 atoms): 1,602 to 8,079 s each on 16 vCPUs (AMD EPYC, Intel Xeon)."]}